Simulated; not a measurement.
{"series": "recombinative desorption, as the crystal changes (reaction: C₂H₅* + H* → C₂H₆(g); face: (11-20); cover of the other sites: none; site: two bonded surface atoms)", "what_changes": "the crystal", "about": "These values are gathered from the members' own records, and the series may have further members that aren't given here. A pair of members is compared in the methods that have both. The methods disagree on it if two put it in opposite orders, each by more than any stated margin, and it's otherwise too close to tell if one is within that margin. Signs are counted likewise. A percentage is null where the mean size is within the margin. Agreement between methods doesn't show that they're right.", "quantities": [{"quantity": "the barrier from the lowest earlier minimum on the surface to the saddle, in eV", "methods_and_checks": ["Plane-wave PAW DFT on slabs in the DFT code, with no zero-point terms. A learned potential proposed the structures, r²SCAN+rVV10 converged them, and any other method is a single point on those. This sort of step missed our check against measurements. Against 6 measured barriers to the desorption of H₂ from Si, Ge and diamond, and of HCl and HBr from Ge, with zero-point terms added and the lowest of our mechanisms for each, r²SCAN+rVV10 was off by 0.33 eV on average (15% of their mean size), and too high in 4. On the same structures the error was 0.34 eV (15%) in HSE06-D3(BJ), 0.43 eV (19%) in rev-vdW-DF2, 0.49 eV (21%) in RPBE. Of 8 differences over 0.3 eV between those cases, r²SCAN+rVV10 had the right sign in 8, and was off by 0.63 eV (39%) on average. Most of the references rest on desorption peaks with an assumed prefactor, and are uncertain by about 15%. The largest misses, on diamond, are each for one mechanism. RPBE has no dispersion term, so can put a state that dispersion binds, as it does a large adsorbed molecule, far too high. The methods' agreement is therefore also counted without it."], "members": [{"member": "GaN, at two bonded surface atoms (Ga–C₂H₅ and N–H)", "r²SCAN+rVV10": 2.06, "HSE06-D3(BJ)": 2.11, "rev-vdW-DF2": 2.02, "RPBE": 1.97, "ωB97M-V": 2.27}, {"member": "InN, at two bonded surface atoms (In–C₂H₅ and N–H)", "r²SCAN+rVV10": 1.75, "HSE06-D3(BJ)": 1.89, "rev-vdW-DF2": 1.69, "RPBE": 1.7}], "agreement": {"margin": 0.03, "all methods but RPBE": {"on_each_member's_sign": {"agree": 2, "disagree": 0}, "on_each_pair's_order": {"agree": 1, "disagree": 0}}, "all methods": {"on_each_member's_sign": {"agree": 2, "disagree": 0}, "on_each_pair's_order": {"agree": 1, "disagree": 0}}, "HSE06-D3(BJ) against r²SCAN+rVV10": {"on_each_member's_sign": {"agree": 2, "disagree": 0}, "on_each_pair's_order": {"agree": 1, "disagree": 0}, "mean_difference": 0.095, "mean_absolute_difference_as_percent_of_the_mean_size": 5.0, "mean_absolute_difference_in_changes_between_members_as_percent_of_their_mean_size": 29.0}, "rev-vdW-DF2 against r²SCAN+rVV10": {"on_each_member's_sign": {"agree": 2, "disagree": 0}, "on_each_pair's_order": {"agree": 1, "disagree": 0}, "mean_difference": -0.05, "mean_absolute_difference_as_percent_of_the_mean_size": 2.6, "mean_absolute_difference_in_changes_between_members_as_percent_of_their_mean_size": 6.5}, "RPBE against r²SCAN+rVV10": {"on_each_member's_sign": {"agree": 2, "disagree": 0}, "on_each_pair's_order": {"agree": 1, "disagree": 0}, "mean_difference": -0.07, "mean_absolute_difference_as_percent_of_the_mean_size": 3.7, "mean_absolute_difference_in_changes_between_members_as_percent_of_their_mean_size": 12.9}}}, {"quantity": "the largest rise on the whole way from the reactants to the products, any desorption included, in eV", "methods_and_checks": ["Plane-wave PAW DFT on slabs in the DFT code, with no zero-point terms. A learned potential proposed the structures, r²SCAN+rVV10 converged them, and any other method is a single point on those. This sort of step missed our check against measurements. Against 6 measured barriers to the desorption of H₂ from Si, Ge and diamond, and of HCl and HBr from Ge, with zero-point terms added and the lowest of our mechanisms for each, r²SCAN+rVV10 was off by 0.33 eV on average (15% of their mean size), and too high in 4. On the same structures the error was 0.34 eV (15%) in HSE06-D3(BJ), 0.43 eV (19%) in rev-vdW-DF2, 0.49 eV (21%) in RPBE. Of 8 differences over 0.3 eV between those cases, r²SCAN+rVV10 had the right sign in 8, and was off by 0.63 eV (39%) on average. Most of the references rest on desorption peaks with an assumed prefactor, and are uncertain by about 15%. The largest misses, on diamond, are each for one mechanism. RPBE has no dispersion term, so can put a state that dispersion binds, as it does a large adsorbed molecule, far too high. The methods' agreement is therefore also counted without it."], "members": [{"member": "GaN, at two bonded surface atoms (Ga–C₂H₅ and N–H)", "r²SCAN+rVV10": 2.06, "HSE06-D3(BJ)": 2.11, "rev-vdW-DF2": 2.02, "RPBE": 1.97, "ωB97M-V": 2.27}, {"member": "InN, at two bonded surface atoms (In–C₂H₅ and N–H)", "r²SCAN+rVV10": 1.75, "HSE06-D3(BJ)": 1.89, "rev-vdW-DF2": 1.69, "RPBE": 1.7}], "agreement": {"margin": 0.03, "all methods but RPBE": {"on_each_member's_sign": {"agree": 2, "disagree": 0}, "on_each_pair's_order": {"agree": 1, "disagree": 0}}, "all methods": {"on_each_member's_sign": {"agree": 2, "disagree": 0}, "on_each_pair's_order": {"agree": 1, "disagree": 0}}, "HSE06-D3(BJ) against r²SCAN+rVV10": {"on_each_member's_sign": {"agree": 2, "disagree": 0}, "on_each_pair's_order": {"agree": 1, "disagree": 0}, "mean_difference": 0.095, "mean_absolute_difference_as_percent_of_the_mean_size": 5.0, "mean_absolute_difference_in_changes_between_members_as_percent_of_their_mean_size": 29.0}, "rev-vdW-DF2 against r²SCAN+rVV10": {"on_each_member's_sign": {"agree": 2, "disagree": 0}, "on_each_pair's_order": {"agree": 1, "disagree": 0}, "mean_difference": -0.05, "mean_absolute_difference_as_percent_of_the_mean_size": 2.6, "mean_absolute_difference_in_changes_between_members_as_percent_of_their_mean_size": 6.5}, "RPBE against r²SCAN+rVV10": {"on_each_member's_sign": {"agree": 2, "disagree": 0}, "on_each_pair's_order": {"agree": 1, "disagree": 0}, "mean_difference": -0.07, "mean_absolute_difference_as_percent_of_the_mean_size": 3.7, "mean_absolute_difference_in_changes_between_members_as_percent_of_their_mean_size": 12.9}}}, {"quantity": "the reaction energy, in eV", "methods_and_checks": ["Plane-wave PAW DFT on slabs in the DFT code, with no zero-point terms. A learned potential proposed the structures, r²SCAN+rVV10 converged them, and any other method is a single point on those. This sort of step missed our check against measurements. Against 6 measured barriers to the desorption of H₂ from Si, Ge and diamond, and of HCl and HBr from Ge, with zero-point terms added and the lowest of our mechanisms for each, r²SCAN+rVV10 was off by 0.33 eV on average (15% of their mean size), and too high in 4. On the same structures the error was 0.34 eV (15%) in HSE06-D3(BJ), 0.43 eV (19%) in rev-vdW-DF2, 0.49 eV (21%) in RPBE. Of 8 differences over 0.3 eV between those cases, r²SCAN+rVV10 had the right sign in 8, and was off by 0.63 eV (39%) on average. Most of the references rest on desorption peaks with an assumed prefactor, and are uncertain by about 15%. The largest misses, on diamond, are each for one mechanism. RPBE has no dispersion term, so can put a state that dispersion binds, as it does a large adsorbed molecule, far too high. The methods' agreement is therefore also counted without it."], "members": [{"member": "GaN, at two bonded surface atoms (Ga–C₂H₅ and N–H)", "r²SCAN+rVV10": 0.95, "HSE06-D3(BJ)": 1.02, "rev-vdW-DF2": 0.81, "RPBE": 0.21, "ωB97M-V": 1.02}, {"member": "InN, at two bonded surface atoms (In–C₂H₅ and N–H)", "r²SCAN+rVV10": 1.05, "HSE06-D3(BJ)": 1.17, "rev-vdW-DF2": 0.91, "RPBE": 0.4}], "agreement": {"margin": 0.03, "all methods but RPBE": {"on_each_member's_sign": {"agree": 2, "disagree": 0}, "on_each_pair's_order": {"agree": 1, "disagree": 0}}, "all methods": {"on_each_member's_sign": {"agree": 2, "disagree": 0}, "on_each_pair's_order": {"agree": 1, "disagree": 0}}, "HSE06-D3(BJ) against r²SCAN+rVV10": {"on_each_member's_sign": {"agree": 2, "disagree": 0}, "on_each_pair's_order": {"agree": 1, "disagree": 0}, "mean_difference": 0.095, "mean_absolute_difference_as_percent_of_the_mean_size": 9.5, "mean_absolute_difference_in_changes_between_members_as_percent_of_their_mean_size": 50.0}, "rev-vdW-DF2 against r²SCAN+rVV10": {"on_each_member's_sign": {"agree": 2, "disagree": 0}, "on_each_pair's_order": {"agree": 1, "disagree": 0}, "mean_difference": -0.14, "mean_absolute_difference_as_percent_of_the_mean_size": 14.0, "mean_absolute_difference_in_changes_between_members_as_percent_of_their_mean_size": 0.0}, "RPBE against r²SCAN+rVV10": {"on_each_member's_sign": {"agree": 2, "disagree": 0}, "on_each_pair's_order": {"agree": 1, "disagree": 0}, "mean_difference": -0.695, "mean_absolute_difference_as_percent_of_the_mean_size": 69.5, "mean_absolute_difference_in_changes_between_members_as_percent_of_their_mean_size": 90.0}}}]}